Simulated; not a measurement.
{"reaction": "InMe2(nBu) → InMe2 + nBu", "what": "Loss of nBu from butyldimethylindium as a radical, in the gas", "ligands": {"Me": "methyl", "nBu": "butyl"}, "about": "Each species is calculated as one uncharged molecule in vacuum, in its lowest form found, whatever its form in a real solid, liquid or vapour. Molecules are chosen to fill series, and some have never been made.", "series": ["Loss of nBu from MMe2(nBu) as a radical, in the gas", "Loss of X from InMe2X as a radical, in the gas"], "method": {"program": "The DFT code, in Gaussian basis sets, with all electrons and scalar relativity (X2C).", "structures": "Shapes, conformers and spins were searched with the learned potential OrbMol-v2. The lowest few of each spin were then relaxed in PBE0-D3(BJ), which also gave the harmonic vibrations. That used x2c-TZVPPall on C and H, and the energies' basis on other atoms.", "energies": "Single points on those structures, each with a search for lower electronic states, in x2c-TZVPPall (quadruple zeta from K on) with added diffuse functions, and with no counterpoise correction. Open shells are unrestricted, and so is a singlet where that lowers it. Each species has the spin that is lowest in ωB97M-V, which is the main method. ωB97M(2) is a double hybrid.", "CCSD(T)": "On restricted Hartree–Fock orbitals, in x2c-TZVPPall, plus MP2's change on going to x2c-QZVPPall with added diffuse functions. Hf to Hg instead have cc-pwCVTZ-PP and cc-pwCVQZ-PP, with core potentials. The valence is correlated, with any shells just under it, and the rest is frozen. It isn't extrapolated to a complete basis.", "thermal_terms": "An ideal gas at 1 bar, of rigid rotors with PBE0-D3(BJ)'s unscaled harmonic vibrations. The entropy of modes under about 100 cm⁻¹ is damped by Grimme's formula. Only one conformer counts, so entropies and free energies of floppy molecules are rough. All the methods share these terms, and the spin–orbit shift.", "charges_and_bond_orders": "Intrinsic charges and spin populations come from the DFT code's own form of intrinsic atomic orbitals, and bond orders are Wiberg–Mayer indices in similar orbitals.", "spin_orbit_coupling": "Its shift is that of self-consistent two-component PBE0, in a triple-zeta basis with spin–orbit core potentials on heavy atoms. A light degenerate radical has its first-order lowering instead, and a free F, Cl or Br atom has its hydride's shift plus that lowering (an atom's from the DFT code's built-in PBE atom)."}, "check_against_measurements": "This reaction counts as unchecked, as the check had too few cases like it. On 36 measured main-group bond enthalpies (nearly all to H, halogens or alkyls, and none of them to Ga or In), ωB97M-V is off by a mean of 10 kJ/mol (3.1%), and passes the marks that were set beforehand.", "check_of_the_search": "Of 139 random reactions that were searched again, with 2.5 times the effort and other random starts, 0 of 263 species and 2 of 32 saddles came out over 4 kJ/mol lower. The largest fall in a barrier was 41 kJ/mol (13%). The reaction enthalpies moved by a mean of 0.1 kJ/mol (0.04%). That leaves out 1 whose repeat hadn't ended.", "products_less_reactants": {"enthalpy_at_298_K_kJ_per_mol": {"ωB97M-V": 252.4, "PBE0-D3(BJ)": 237.5, "r²SCAN-D4": 220.4, "ωB97M(2)": 255.1, "CCSD(T)": 253.3}, "agreement": "The 5 values agree on its sign. They span 35 kJ/mol, or 14% of ωB97M-V's.", "its_parts_kJ_per_mol": {"ωB97M-V electronic energy": 265.0, "spin–orbit shift": 0.0, "PBE0-D3(BJ) zero-point energy": -14.7, "heating to 298 K": 2.2}, "PBE0-D3(BJ)_entropy_at_298_K_J_per_mol_K": 183, "ωB97M-V_Gibbs_energy_at_1_bar_kJ_per_mol": {"298 K": 198, "500 K": 158, "700 K": 119}, "D3(BJ)_dispersion's_part_of_PBE0's_value_kJ_per_mol": 11.4}, "the_broken_bond_in_PBE0-D3(BJ)": {"ligand": "nBu", "distances_Å": {"In–C": 2.178}, "bond_order": 0.82, "relaxed_force_constant_N_per_m": 176, "ligand's_intrinsic_charge_e": -0.3, "ligand's_Bader_charge_e": -0.39, "electronic_energy_to_part_the_unrelaxed_fragments_kJ_per_mol": 284, "their_relaxation_afterwards_kJ_per_mol": {"the rest": -1, "the ligand": -34}}, "ceilings_on_the_rate": {"method": "A rough ceiling, as no path was searched: the equilibrium constant, times the rate at which the two products would rejoin if every collision of hard spheres 5 Å across did so, and at most kT/h. A barrier to rejoining, a change of spin or the need to line up makes the real rate lower, perhaps by powers of ten. It's the forward rate alone, in the high-pressure limit, so a small molecule at a reactor's pressure can be far slower, and a surface far faster. The rates aren't checked against measurements, and an error of 10 kJ/mol changes one 8-fold at 300 °C. The methods share their entropies, whose error can be tenfold too, and isn't in the spread.", "200 °C": {"log10_of_the_rate_per_s": {"ωB97M-V": -8.3, "PBE0-D3(BJ)": -6.6, "r²SCAN-D4": -4.8, "ωB97M(2)": -8.6, "CCSD(T)": -8.4}, "spread_across_methods_in_powers_of_ten": 3.8, "in_ωB97M-V": {"set_by": "the products' parting", "ΔH_kJ_per_mol": 252, "log10_of_the_prefactor_of_exp(−ΔH/RT)_per_s": 19.5}}, "300 °C": {"log10_of_the_rate_per_s": {"ωB97M-V": -3.4, "PBE0-D3(BJ)": -2.0, "r²SCAN-D4": -0.5, "ωB97M(2)": -3.6, "CCSD(T)": -3.5}, "spread_across_methods_in_powers_of_ten": 3.2, "in_ωB97M-V": {"set_by": "the products' parting", "ΔH_kJ_per_mol": 251, "log10_of_the_prefactor_of_exp(−ΔH/RT)_per_s": 19.5}}, "400 °C": {"log10_of_the_rate_per_s": {"ωB97M-V": 0.0, "PBE0-D3(BJ)": 1.2, "r²SCAN-D4": 2.5, "ωB97M(2)": -0.2, "CCSD(T)": 0.0}, "spread_across_methods_in_powers_of_ten": 2.7, "in_ωB97M-V": {"set_by": "the products' parting", "ΔH_kJ_per_mol": 250, "log10_of_the_prefactor_of_exp(−ΔH/RT)_per_s": 19.5}}}, "species": [{"species": "InMe2(nBu)", "name": "butyldimethylindium", "formula": "C6H15In", "spin": "singlet", "starts_relaxed": {"by the learned potential": 32, "by DFT, until clearly higher": 3}, "in_PBE0-D3(BJ)": {"bonds_to_the_centre": [{"ligand": "Me", "count": 2, "distances_Å": {"In–C": 2.164}, "bond_order": 0.85, "relaxed_force_constant_N_per_m": 184, "ligand's_intrinsic_charge_e": -0.33}, {"ligand": "nBu", "count": 1, "distances_Å": {"In–C": 2.178}, "bond_order": 0.82, "relaxed_force_constant_N_per_m": 176, "ligand's_intrinsic_charge_e": -0.3}], "angles_degrees": {"C–In–C": [118, 119, 123]}, "centre's_charge_e": {"intrinsic": 0.97, "Bader": 1.22}, "dipole_moment_D": 0.28, "highest_filled_level_eV": -6.58, "orbital_gap_eV": 5.76, "zero_point_energy_kJ_per_mol": 502.5, "entropy_at_298_K_J_per_mol_K": 475, "strongest_harmonic_infrared_bands_[cm⁻¹,km/mol]": [[695, 51], [732, 71], [3006, 96], [3044, 91], [3116, 70]], "atoms_Å": "In 0.000 0.000 0.000; C 1.726 -0.641 1.138; H 1.928 0.067 1.944; H 1.527 -1.612 1.598; H 2.616 -0.725 0.515; C -1.929 0.154 0.980; H -2.684 0.568 0.311; H -2.259 -0.837 1.301; H -1.864 0.783 1.870; C -3.039 -1.347 -3.489; C -1.724 -1.132 -2.762; C -1.219 0.300 -2.833; C 0.109 0.500 -2.117; H -2.943 -1.106 -4.551; H -3.823 -0.708 -3.076; H -3.378 -2.381 -3.413; H -0.959 -1.802 -3.169; H -1.848 -1.417 -1.708; H -1.135 0.587 -3.890; H -1.980 0.963 -2.405; H 0.443 1.540 -2.192; H 0.894 -0.105 -2.580"}}, {"species": "InMe2", "name": "dimethylindium", "formula": "C2H6In", "spin": "doublet", "⟨S²⟩_in_ωB97M-V": 0.754, "starts_relaxed": {"by the learned potential": 16, "by DFT, until clearly higher": 1}, "in_PBE0-D3(BJ)": {"bonds_to_the_centre": [{"ligand": "Me", "count": 2, "distances_Å": {"In–C": 2.196}, "bond_order": 0.87, "relaxed_force_constant_N_per_m": 154, "ligand's_intrinsic_charge_e": -0.31}], "angles_degrees": {"C–In–C": [118]}, "centre's_charge_e": {"intrinsic": 0.63, "Bader": 0.77}, "centre's_intrinsic_spin_population": 0.71, "dipole_moment_D": 0.25, "highest_filled_level_eV": -4.88, "orbital_gap_eV": 2.68, "zero_point_energy_kJ_per_mol": 181.3, "entropy_at_298_K_J_per_mol_K": 340, "strongest_harmonic_infrared_bands_[cm⁻¹,km/mol]": [[467, 48], [718, 47], [3043, 39], [3134, 24], [3164, 14]], "atoms_Å": "In 0.000 0.000 0.000; C 1.225 0.946 -1.559; H 1.843 1.720 -1.097; H 1.878 0.186 -1.992; H 0.613 1.384 -2.345; C 0.968 -0.555 1.892; H 0.259 -0.539 2.718; H 1.372 -1.564 1.794; H 1.788 0.138 2.093"}}, {"species": "nBu", "name": "butyl radical", "formula": "C4H9", "smiles": "[CH2]CCC", "spin": "doublet", "⟨S²⟩_in_ωB97M-V": 0.753}], "run_times": ["search over shapes, conformers and spins, with the learned potential OrbMol-v2, 3 runs (9 to 22 atoms): 23 to 173 s each on 4 vCPUs (AMD EPYC).", "PBE0-D3(BJ) relaxations and vibrations, in the DFT code (22 atoms): 301 s on 8 vCPUs (AMD EPYC).", "single points in four functionals, with PBE0's charges and bond orders, in the DFT code (22 atoms): 151 s on 8 vCPUs (Intel Xeon).", "PBE0-D3(BJ) relaxations and vibrations, in the DFT code, 2 runs (9 to 13 atoms): 25 to 76 s each on 4 vCPUs (AMD EPYC).", "single points in four functionals, with PBE0's charges and bond orders, in the DFT code, 2 runs (9 to 13 atoms): 35 to 70 s each on 4 vCPUs (AMD EPYC).", "PBE0 single points without and with spin–orbit coupling, in the DFT code (22 atoms): 12 s on 8 vCPUs (AMD EPYC).", "CCSD(T) in a triple-zeta basis, and MP2 in a quadruple-zeta one, in the DFT code (22 atoms): 256 s on 32 vCPUs (AMD EPYC).", "PBE0 single points without and with spin–orbit coupling, in the DFT code, 2 runs (9 to 13 atoms): 21 to 22 s each on 4 vCPUs (AMD EPYC).", "CCSD(T) in a triple-zeta basis, and MP2 in a quadruple-zeta one, in the DFT code, 2 runs (9 to 13 atoms): 49 to 103 s each on 8 vCPUs (AMD EPYC).", "PBE0-D3(BJ) single points of the two unrelaxed fragments, in the DFT code (9 atoms): 6 s on 8 vCPUs (AMD EPYC)."]}